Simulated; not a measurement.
{"formula": "GeS2", "space_group": "I-42d", "property": "point defect", "of": {"defect": "Ge on S's site"}, "method": {"name": "HSE06 supercell at one k-point, with the atoms held where r²SCAN left them after a search in PBEsol, and corrected for its size", "program": "VASP 6.6.1, with our DFT code for the band gap and the permittivities, and pydefect 0.10.1 for the correction", "known_error": "This sort of defect wasn't checked systematically, but donors' levels deeper than 0.1 eV were 0.3 eV from measured ones on average, and anion vacancies' 0.5 eV."}, "notes": ["Charges from +2 to −2 were calculated, in a supercell of 48 atoms whose images lie 11.4 Å apart. There, at one mean-value k-point, away from Γ, VASP relaxed 14 defect structures with PBEsol, and then, with r²SCAN, the best at each charge that the defect held. A relaxation stops, often at its first step in the second functional, once it is predicted to gain under 4 meV more in the first or 8 meV in the second, and that gain is counted. One that runs out of steps may have up to 50 meV left. The size correction (after Kumagai and Oba) uses a static permittivity of 7.5 to 9.0 by axis.", "VASP then ran HSE06 on six of the defect's structures and on the perfect cell, with the atoms held. Those are the states that were stable in r²SCAN or might become so, and the hybrid hasn't tested any other charge. The valence-band top is the perfect cell's highest level, moved by r²SCAN's step from its k-point to the true top, and the gap of 3.7 eV is HSE06's by our DFT code.", "The remaining notes are on the crystal's structure and ground state.", "The measured crystal that matches it was made under high pressure, and may be only metastable at normal pressure.", "A real form can lie above another if it is made at high pressure or temperature. DFT can also misrank two forms, as r²SCAN puts rutile above anatase, and hcp Co above bcc.", "The gap in r²SCAN is typically 20 to 30% too narrow, by our tests."], "caution": "Some of these results are doubtful; see the notes after them.", "values": {"host_band_gap_eV": 3.7, "stable_charges": [2, 0, -2], "transition_levels": [{"charges": "+2/0", "above_valence_band_eV": 1.24, "below_conduction_band_eV": 2.46}, {"charges": "0/-2", "above_valence_band_eV": 2.55, "below_conduction_band_eV": 1.15}]}, "structure": {"cell": {"a": 5.676, "c": 9.018}, "sites": [["Ge", "4a", 0, 0, 0], ["S", "8d", 0.2283, 0.25, 0.125]], "relaxed_in": "r²SCAN", "starting_structure": "a measured one from the Crystallography Open Database"}, "ground_state": {"method": "r²SCAN", "program": "our DFT code", "energy_above_hull_meV_per_atom": 7, "magnetic_order": "none"}, "notes_on_the_results": {"notes": ["As the Fermi level rises through the gap, the defect's charge goes from +2 to 0, then −2. (+2/0) lies 1.24 eV above the valence-band top and 2.46 eV below the conduction-band bottom. It takes more than one electron at once (negative U), and there the charge +1 lies 0.38 eV higher. (0/−2) lies 2.55 eV above the valence-band top and 1.15 eV below the conduction-band bottom. It takes more than one electron at once (negative U), and there the charge −1 lies 0.19 eV higher.", "Counting from the valence-band top, the study from r²SCAN's energies, in the same gap, has (+2/0) at 1.20 eV; (0/−2) at 2.49 eV.", "At a charge of −2, it has 1 S at 2.36 Å and 2 Ge at 2.45 to 2.51 Å, where S had 2 Ge at 2.23 Å, and lies 0.5 Å off the site, and one S atom has moved 1.1 Å towards the defect's site. At a charge of 0, it has 2 Ge at 2.55 to 2.69 Å and 2 S at 2.84 to 3.02 Å, where S had 2 Ge at 2.23 Å, and lies 1.0 Å off the site. At a charge of +2, it has 5 S at 2.45 to 2.95 Å, where S had 2 Ge at 2.23 Å (of which 2 Ge are now 3.33 to 3.85 Å away), and lies 2.0 Å off the site, and 2 S atoms have moved 0.7 Å towards the defect's site.", "At a charge of +2 it has moved so far that it is really an interstitial beside a vacancy. Only the nearest neighbours are listed, so longer bonds may be left out.", "HSE06 often makes so wide a gap too narrow, by a few tenths of an eV or, in the widest, by over 2 eV, so levels may lie further from one edge or both than is given, and one just inside the true gap may be missed.", "The remaining notes are on the crystal's structure and ground state.", "Its volume ends 6% larger than in the measured structure from which it began, which is beyond the usual error.", "The crystal lies 7 meV per atom above another structure of this formula, a measured one (COD 2106673) in space group P2_1/c, whose strongest bonds, judged by their lengths, form layers."]}, "run_times": {"this_property": ["Our DFT code, r²SCAN single point (6 atoms, 75 k-points): 5 s on 4 vCPUs (AMD EPYC).", "Our DFT code, HSE06 single point with band energies (6 atoms, 75 k-points, bands at 7 k-points): 40 s on 16 vCPUs (AMD EPYC).", "Our DFT code, r²SCAN single point with band energies (6 atoms, 5×5×5 k-mesh, bands at 4 k-points): 6 s on 4 vCPUs (AMD EPYC).", "Our DFT code, r²SCAN DFPT Γ-point phonons, permittivity and Born charges with their ground state (6 atoms, 75 k-points, further k-points of its own for the field's response): 14 s on 16 vCPUs (AMD EPYC).", "pydefect, finite-size charge corrections, 22 runs: 1 to 3 s each on 4 vCPUs (AMD EPYC), summing to 41 s.", "Its runs, timed or not, include those on the perfect crystal, and the semilocal search for the defect's structures."]}}